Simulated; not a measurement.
{"formula": "Cs5Rb2Au5", "space_group": "C2/m", "property": "relaxed structure and formation energy", "method": {"name": "r²SCAN", "program": "our DFT code", "known_error": "On alloys and other crystals with few anions or none in our tests, it missed measured formation enthalpies by 0.05 eV per atom and volumes by 1.5% on average. Its competing phases and elements may have used any of our builds. Put on one zero, their energies agreed within 0.13 meV per atom in nine of ten, but about one magnetic run in fifty ended in another state."}, "notes": ["A learned potential took the relaxation's first steps, and DFT finished it. No distortion of lower symmetry was looked for, except any that an order of spins or orbitals brings, so the crystal may be unstable against one.", "The values with spin–orbit coupling rest on a further run, with no atom moved. All the others leave it out. In our tests on six compounds, our DFT code and VASP differed by 0.01 eV per atom on average in the coupling's effect on the formation energy.", "The hull is built from a list of measured and predicted phases of these elements, in the same method. Most of those were relaxed by a learned potential and then loosely by DFT, which in a few left the potential's cell as it was.", "In our tests the cohesive energies of 22 transition metals missed by 0.4 eV per atom on average, and a compound carries its elements' errors in proportion.", "The states at the Fermi level are averaged over about 0.1 eV.", "A label such as Cs1 counts that element's sites, in the structure's order.", "The formation energy is relative to bcc Cs, bcc Rb and fcc Au.", "Our list of phases has no other structure of this formula, so none was compared."], "structure": {"cell": {"a": 16.785, "b": 4.932, "c": 14.835, "beta": 106.04}, "sites": [["Cs", "2a", 0, 0, 0], ["Cs", "4i", 0.1587, 0, 0.5489], ["Cs", "4i", 0.2411, 0, 0.849], ["Rb", "4i", 0.464, 0, 0.716], ["Au", "2d", 0, 0.5, 0.5], ["Au", "4i", 0.1892, 0, 0.308], ["Au", "4i", 0.3813, 0, 0.0778]], "relaxed_in": "r²SCAN", "before_relaxation": {"source": "a calculated one from the Alexandria database", "space_group": "C2/m", "cell": {"a": 17.014, "b": 5.007, "c": 15.07, "beta": 105.65}, "sites": [["Cs", "2a", 0, 0, 0], ["Cs", "4i", 0.1578, 0, 0.5498], ["Cs", "4i", 0.2417, 0, 0.8514], ["Rb", "4i", 0.4636, 0, 0.7153], ["Au", "2d", 0, 0.5, 0.5], ["Au", "4i", 0.1898, 0, 0.3092], ["Au", "4i", 0.3829, 0, 0.0786]]}}, "values": {"formation_energy_eV_per_atom": -0.262, "energy_above_hull_meV_per_atom": 51, "cohesive_energy_eV_per_atom": 2.1, "band_gap_eV": 0.0, "states_at_fermi_level_per_eV_per_atom": 0.63, "unenhanced_sommerfeld_coefficient_mJ_per_K2_per_mol_of_atoms": 1.49, "density_g_per_cm3": 5.12, "volume_Å3_per_atom": 49.18, "magnetic_order": "none", "formation_energy_with_spin_orbit_eV_per_atom": -0.218, "band_gap_with_spin_orbit_eV": 0.0, "states_at_fermi_level_with_spin_orbit_per_eV_per_atom": 0.64, "dimensions_of_bonding": 3, "is_polar": false, "nearest_neighbours_Å": {"Rb–Au": 3.42, "Cs–Au": 3.55}, "neighbours": {"Cs1": "4 Au at 3.56 Å [square]", "Cs2": "5 Au (2 at 3.55, 1 at 3.75 and 2 at 3.76 Å) and 3 Cs (1 at 4.28 and 2 at 4.48 Å)", "Cs3": "5 Au (1 at 3.56, 2 at 3.57 and 2 at 3.79 Å) and 1 Cs at 4.28 Å", "Rb": "4 Au (2 at 3.42 and 2 at 3.51 Å)", "Au1": "2 Rb at 3.42 Å and 4 Cs at 3.55 Å", "Au2": "2 Rb at 3.51 Å and 5 Cs (1 at 3.75, 2 at 3.76 and 2 at 3.79 Å)", "Au3": "1 Rb at 3.42 Å and 5 Cs (3 at 3.56 and 2 at 3.57 Å)"}, "lowest_mixture_of_other_formulas": [{"formula": "Cs3Rb2Au4", "space_group": "P2_1/c", "share_of_atoms": 0.703, "formation_energy_eV_per_atom": -0.333, "structure_is_from": "our own calculations"}, {"formula": "Cs5Au4", "space_group": "Pnma", "share_of_atoms": 0.234, "formation_energy_eV_per_atom": -0.335, "structure_is_by_analogy": true}, {"formula": "Cs5Rb", "space_group": "Cmmm", "share_of_atoms": 0.062, "formation_energy_eV_per_atom": -0.018, "structure_is_from": "Alexandria"}], "energy_above_that_mixture_meV_per_atom": 51}, "notes_on_the_results": {"notes": ["No lower state came from starting with parallel spins."]}, "run_times": {"relaxation_and_ground_state": ["The learned potential PET-MAD, first guess at the structure, which DFT may not use (12 atoms): 11 s on 4 vCPUs (AMD EPYC).", "Our DFT code, r²SCAN single point (12 atoms, 25 k-points, spin-polarised): 49 s on 4 vCPUs (Intel Xeon).", "Our DFT code, r²SCAN single point, 3 runs (12 atoms, 80 k-points, light settings): from 8 s to 18 s (both of those: spin-polarised) on 16 vCPUs, summing to 36 s.", "Our DFT code, r²SCAN relaxation, 2 runs (12 atoms): 15 s (80 k-points, 5 steps) and 30 s (160 k-points, 2 steps) on 16 vCPUs.", "Our DFT code, r²SCAN single point with band energies (12 atoms, 80 k-points, bands at 131 k-points): 30 s on 16 vCPUs (Intel Xeon).", "Our DFT code, r²SCAN single point with density of states (12 atoms, 36 k-points, 288-point k-mesh for the density of states): 23 s on 16 vCPUs (Intel Xeon).", "Our DFT code, r²SCAN+SOC single point with density of states (12 atoms, 36 k-points, 288-point k-mesh for the density of states): 61 s on 16 vCPUs (Intel Xeon).", "Together these used 56 vCPU-minutes."]}}